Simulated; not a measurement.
{"formula": "Ag2ZrSn", "space_group": "P4/mmm", "property": "relaxed structure and formation energy", "method": {"name": "r²SCAN", "program": "dft", "known_error": "On alloys and other crystals with few anions or none in our tests, it missed measured formation enthalpies by 0.05 eV per atom and volumes by 1.5% on average. Its competing phases and elements may have used any of our builds. Put on one zero, their energies agreed within 0.13 meV per atom in nine of ten, but about one magnetic run in fifty ended in another state."}, "notes": ["A learned potential took the relaxation's first steps, and DFT finished it. No distortion of lower symmetry was looked for, except any that an order of spins or orbitals brings, so the crystal may be unstable against one.", "The values with spin–orbit coupling rest on a further run, with no atom moved. All the others leave it out.", "The hull is built from a list of measured and predicted phases of these elements, in the same method. Most of those were relaxed by a learned potential and then loosely by DFT, which in a few left the potential's cell as it was.", "In our tests the cohesive energies of 22 transition metals missed by 0.4 eV per atom on average, and a compound carries its elements' errors in proportion.", "The states at the Fermi level are averaged over about 0.1 eV.", "Our list of phases has no other structure of this formula, so none was compared.", "r²SCAN puts grey tin, the reference for Sn, about 0.1 eV per atom too far below white tin, the metal (against the real difference in Mehl et al., arXiv:2010.07168). So a metal's formation energy can be about 0.1 eV too high for each Sn atom, as our fit to measured intermetallics also finds, with a wide scatter. That changes its energy above the hull only where elemental Sn is a competing phase."], "values": {"formation_energy_eV_per_atom": -0.2, "energy_above_hull_meV_per_atom": 98, "cohesive_energy_eV_per_atom": 3.87, "band_gap_eV": 0.0, "states_at_fermi_level_per_eV_per_atom": 0.38, "unenhanced_sommerfeld_coefficient_mJ_per_K2_per_mol_of_atoms": 0.9, "density_g_per_cm3": 8.82, "volume_Å3_per_atom": 20.03, "magnetic_order": "none", "formation_energy_with_spin_orbit_eV_per_atom": -0.2, "band_gap_with_spin_orbit_eV": 0.0, "states_at_fermi_level_with_spin_orbit_per_eV_per_atom": 0.38, "dimensions_of_bonding": 3, "is_polar": false, "nearest_neighbours_Å": {"Ag–Ag": 2.93, "Zr–Sn": 2.93}, "neighbours": {"Ag": "4 Ag at 2.93 Å, 4 Zr at 3.12 Å and 4 Sn at 3.12 Å [cuboctahedron]", "Zr": "4 Sn at 2.93 Å and 8 Ag at 3.12 Å [cuboctahedron]", "Sn": "4 Zr at 2.93 Å and 8 Ag at 3.12 Å [cuboctahedron]"}, "lowest_mixture_of_other_formulas": [{"formula": "Ag", "share_of_atoms": 0.5}, {"formula": "Zr5Sn4", "space_group": "P6_3/mcm", "share_of_atoms": 0.375, "formation_energy_eV_per_atom": -0.65, "structure_is_from": "the Materials Project"}, {"formula": "ZrSn2", "space_group": "Fddd", "share_of_atoms": 0.125, "formation_energy_eV_per_atom": -0.434, "structure_is_from": "the Materials Project"}], "energy_above_that_mixture_meV_per_atom": 98}, "structure": {"cell": {"a": 4.147, "c": 4.659}, "sites": [["Ag", "2e", 0, 0.5, 0.5], ["Zr", "1a", 0, 0, 0], ["Sn", "1c", 0.5, 0.5, 0]], "relaxed_in": "r²SCAN", "before_relaxation": {"source": "a calculated one from the Alexandria database", "space_group": "P4/mmm", "cell": {"a": 4.182, "c": 4.665}, "sites": [["Ag", "2e", 0, 0.5, 0.5], ["Zr", "1a", 0, 0, 0], ["Sn", "1c", 0.5, 0.5, 0]]}}, "notes_on_the_results": {"notes": ["The formation energy is relative to fcc Ag, ω-Zr (lower in r²SCAN than its usual form) and grey Sn.", "No lower state came from starting with parallel or opposed spins."]}, "run_times": {"relaxation_and_ground_state": ["The learned potential PET-MAD, first guess at the structure, which DFT may not use (4 atoms): 13 s on 4 vCPUs (AMD EPYC).", "r²SCAN single point, 12 runs: from 5 s (4 atoms, 360 k-points, light settings) to 12 s (8 atoms, 216 k-points, spin-polarised, light settings) on 4 vCPUs (AMD EPYC), summing to 92 s.", "r²SCAN relaxation (4 atoms, 490 k-points, 6 steps): 10 s on 4 vCPUs (AMD EPYC).", "r²SCAN relaxation (4 atoms, 2,592 k-points, 5 steps): 9 s on 16 vCPUs (AMD EPYC).", "r²SCAN single point with band energies (4 atoms, 588 k-points, bands at 249 k-points): 12 s on 4 vCPUs (AMD EPYC).", "r²SCAN single point with density of states (4 atoms, 2,000 k-points): 16 s on 4 vCPUs (AMD EPYC).", "r²SCAN+SOC single point with density of states (4 atoms, 2,000 k-points): 18 s on 16 vCPUs (AMD EPYC).", "Together these used 17 vCPU-minutes."]}}